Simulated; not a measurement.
{"formula": "Ni4Rh4Cu", "space_group": "I4/mmm", "property": "plasma frequency and Fermi velocity", "method": {"name": "r²SCAN", "program": "The DFT code and BoltzTraP2 26.3.1", "known_error": "In our tests on 28 metals, its plasma frequencies missed the measured ones by 13% in the median and were mostly too high, most of all in the magnets Fe and FeSn, at 1.7 and 2.6 times the measured."}, "notes": ["BoltzTraP2 interpolated the bands from 457 irreducible k-points. The sums over the Fermi surface are at 300 K, without spin–orbit coupling. The plasma frequency is Drude's, unscreened. All electrons are taken to have one mean free path λ, which isn't calculated. Correlations that make electrons heavier are left out.", "These are the figures of the magnetic order that is given, and can change much with that order.", "The remaining notes are on the crystal's structure and ground state.", "r²SCAN can give a metal moments that are too large, or that the real one lacks, and can choose the wrong order."], "caution": "The crystal's structure or ground state is in some doubt; see the notes after the results.", "values": {"plasma_frequency_eV": 4.58, "rms_fermi_velocity_1e5_m_per_s": 3.15, "resistivity_times_mean_free_path_1e-16_ohm_m2": 9.54, "lowest_plasma_frequency_eV": 4.41, "highest_plasma_frequency_eV": 4.91, "resistivity_times_mean_free_path_along_best_axis_1e-16_ohm_m2": 8.32, "resistivity_times_mean_free_path_along_worst_axis_1e-16_ohm_m2": 10.3, "spin_polarisation_of_current_percent": 46}, "structure": {"cell": {"a": 7.82, "c": 3.632}, "sites": [["Ni", "8i", 0.3402, 0, 0], ["Rh", "8h", 0.3319, 0.3319, 0], ["Cu", "2a", 0, 0, 0]], "relaxed_in": "r²SCAN", "starting_structure": "a calculated one from the Alexandria database"}, "ground_state": {"method": "r²SCAN", "program": "dft", "energy_above_hull_meV_per_atom": 35, "magnetic_order": "ferromagnetic"}, "notes_on_the_results": {"notes": ["The plasma frequency is 4.41 eV in the ab plane and 4.91 along c, with a root mean square of 4.58.", "The resistivity times λ is 10.3 × 10⁻¹⁶ Ω m² in the ab plane and 8.32 along c, with a harmonic mean of 9.54.", "The mean plasma frequency is 3.91 eV for the majority spin and 2.39 eV for the minority spin, which add in squares. In these sums the two spins have 0.33 and 0.67 states per eV and atom, with root-mean-square velocities of 4.71 and 2.00 × 10⁵ m/s. With one relaxation time, the current's spin polarisation is 46%, in favour of the majority spin.", "The remaining notes are on the crystal's structure and ground state.", "The ground state leaves out spin–orbit coupling, which is strong on Rh, and can change or remove the moments, and with them the order and any gap."]}, "run_times": {"this_property": ["r²SCAN single point with band energies, 6 runs (9 atoms, 1,029 k-points, spin-polarised): from 14 s (bands at 78 k-points) to 41 s (bands at 320 k-points) on 16 vCPUs (AMD EPYC), summing to 2.5 min.", "BoltzTraP2, band interpolation and Boltzmann transport, 3 runs (9 atoms): from 22 s (19 bands, 78 irreducible k-points) to 25 s (20 bands, 457 irreducible k-points) on 4 vCPUs (AMD EPYC), summing to 69 s.", "Together these used 44 vCPU-minutes."]}}